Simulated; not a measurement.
{"formula": "BaSnS2", "space_group": "P2_1/c", "property": "spin–orbit splittings at the band edges", "method": {"name": "r²SCAN with spin–orbit coupling", "program": "dft", "known_error": "In our tests on 11 semiconductors with no atom heavier than tellurium, r²SCAN's split-off energies were typically 5% under the measured ones (in Carrier and Wei, arXiv:cond-mat/0403409), while its gaps are usually too narrow, and its spin splittings have had only one test against measurement (Sakano et al., arXiv:1205.3005)."}, "notes": ["The bands, and so the gap, were made self-consistent with spin–orbit coupling, with no atom moved.", "The crystal has an inversion, which with time reversal keeps every level twofold, so no band's spins are split.", "Coordinates of k are in the reciprocal axes of the conventional cell.", "The remaining notes are on the crystal's structure and ground state.", "The gap in r²SCAN+rVV10 is typically 20 to 30% too narrow, by our tests."], "structure": {"cell": {"a": 6.102, "b": 12.155, "c": 6.262, "beta": 97.26}, "sites": [["Ba", "4e", 0.063, 0.1188, 0.2594], ["Sn", "4e", 0.4527, 0.6317, 0.6979], ["S", "4e", 0.1311, 0.125, 0.7669], ["S", "4e", 0.4221, 0.6605, 0.1061]], "relaxed_in": "r²SCAN+rVV10", "starting_structure": "a measured one from the Crystallography Open Database"}, "values": {"r²SCAN_gap_without_the_coupling_eV": 2.05, "r²SCAN_gap_with_the_coupling_eV": 2.03, "valence_top_at": "near k = (0.47, 0, −0.35)", "conduction_bottom_at": "zone-boundary point k = (0.5, 0, 0)", "valence_spin_splitting_meV": 0, "valence_spin_splitting_coefficient_α_eV_Å": 0, "conduction_spin_splitting_meV": 0, "conduction_spin_splitting_coefficient_α_eV_Å": 0}, "measured": ["The measured band gap is 2.4 eV, a direct gap, at an unstated temperature, by diffuse reflectance and photoluminescence, taken here to be of the form with space group P2_1/c (Gunatilleke et al., Physica Status Solidi – Rapid Research Letters, 2022).", "A measured gap includes the effects of vibrations and of spin–orbit coupling, which usually narrow it, and an optical one is lower again by the exciton's binding. Where the gap is indirect, a value that isn't said to be direct or indirect may be the lowest direct gap.", "Measured: band gap 2.4 eV (monoclinic)."], "ground_state": {"method": "r²SCAN+rVV10", "program": "dft", "energy_above_hull_meV_per_atom": 0, "magnetic_order": "none"}, "notes_on_the_results": {"notes": ["Without the coupling, neither edge is a threefold level that lies clear of the other bands, so no split-off energy is given."]}, "run_times": {"this_property": ["r²SCAN single point (16 atoms, 20 k-points): 9 s on 4 vCPUs (AMD EPYC).", "r²SCAN single point (16 atoms, 84 k-points): 9 s on 16 vCPUs (AMD EPYC).", "r²SCAN single point with band energies, 3 runs (16 atoms, 20 k-points): from 9 s (bands at 33 k-points) to 11 s (bands at 64 k-points) on 16 vCPUs (AMD EPYC), summing to 30 s.", "r²SCAN single point with band energies (16 atoms, 20 k-points, bands at 11 k-points): 15 s on 4 vCPUs (AMD EPYC).", "r²SCAN+SOC single point with band energies (16 atoms, 20 k-points, with a search for the band edges over many further k-points): 25 s on 16 vCPUs (AMD EPYC).", "Together these used 19 vCPU-minutes."]}}